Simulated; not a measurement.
{"material": "amorphous Si₀.₉Mg₀.₁O₁.₉ on monolayer MoS₂", "family": "amorphous insulators on monolayer channels", "design": {"channel": "MoS2", "host": "Si", "guest": "Mg", "share": 0.1, "nitrogen": 0}, "what": "one cell of amorphous Si₀.₉Mg₀.₁O₁.₉", "formula": "Mg4O76Si36", "method": "Quenched from the melt with the learned potential PET-MAD, which also gave the vibrations, and relaxed with its cell in r²SCAN (our DFT code). The gap with vibrations is from one snapshot, so its difference from the gap at rest is noisy. A gap is at Γ. It passes over one filled level for every 20 anions, and up to as many empty ones that are spread over fewer than ten atoms. The optical permittivity is from r²SCAN in VASP.", "check_against_measurements": {"summary": "This method failed its check, against 20 barriers for holes by photoemission on MoS₂ and WS₂ of one or more layers. A change of insulator was 1.31 eV off (root mean square), where 0.5 was allowed and predicting no change gives 1.28. The values were 1.0 eV off, and the worst, one each of TiO₂ and ZnO, 2.5 eV. Three changes of channel on silica were 0.95 eV off, against 0.57. Six conduction edges by internal photoemission were from 0.4 eV too low to 1.4 eV too high. These figures are from before hydrogen was tethered to the anions in the melt. The channel's gap, which the barrier for electrons subtracts, is unchecked, as are the density, the permittivity and the bonds.", "properties": {}}, "caveats": ["By our own rule, a cell is partly crystallised if its cations' strongest Bragg peak is over half a perfect crystal's. Glassy ones have 0.15 to 0.4 of it, and some lie between.", "The hybrid's gaps of these glasses can miss those of real films by about 2 eV either way. Silica's is 9.9 eV against a measured 8.9 (Afanas'ev and Stesmans, 2000)."], "quench_ps": 13.8, "partly_crystallised": false, "density_g_cm3": 2.314, "optical_permittivity_zz": 2.203, "gap_ev": {"r2scan": 5.206, "hse06": 6.31, "dielectric_dependent_pbe0": 9.175, "dielectric_dependent_pbe0_with_vibrations": 9.197}, "cations": {"Mg": {"anions_around": 4.0, "median_bond_angstrom": 1.978}, "Si": {"anions_around": 4.0, "median_bond_angstrom": 1.619}}, "largest_force_left_ev_angstrom": 0.023, "structure_from_learned_potential": {"lattice_angstrom": [[11.887, 0.0, 0.0], [0.0, 11.887, 0.0], [0.0, 0.0, 11.887]], "sites_fractional": [["O", 0.2818, 0.8115, 0.3799], ["O", 0.1293, 0.6716, 0.6848], ["O", 0.5775, 0.4642, 0.5732], ["O", 0.4854, 0.0692, 0.5783], ["Si", 0.4429, 0.7093, 0.8515], ["Si", 0.8599, 0.0449, 0.1049], ["Si", 0.8349, 0.3855, 0.3818], ["Si", 0.1528, 0.5383, 0.1955], ["O", 0.6819, 0.3321, 0.074], ["O", 0.0676, 0.5424, 0.5152], ["O", 0.2552, 0.1344, 0.8886], ["Si", 0.5651, 0.9236, 0.8626], ["O", 0.7957, 0.8605, 0.6653], ["O", 0.0591, 0.4654, 0.7234], ["Si", 0.0832, 0.3307, 0.7395], ["Si", 0.1749, 0.0226, 0.8819], ["Si", 0.7854, 0.6039, 0.7086], ["O", 0.0659, 0.5651, 0.0927], ["O", 0.9068, 0.6101, 0.6471], ["Si", 0.476, 0.9495, 0.6379], ["O", 0.8376, 0.8379, 0.277], ["Si", 0.9789, 0.178, 0.2978], ["O", 0.5504, 0.7894, 0.8464], ["Si", 0.5371, 0.5069, 0.9204], ["O", 0.1305, 0.9023, 0.2278], ["O", 0.5681, 0.2559, 0.4955], ["Si", 0.3388, 0.1388, 0.3434], ["O", 0.9229, 0.2843, 0.3568], ["O", 0.8739, 0.3739, 0.0849], ["O", 0.0237, 0.1014, 0.3994], ["O", 0.1652, 0.9864, 0.0157], ["O", 0.0044, 0.6681, 0.8964], ["O", 0.8319, 0.7074, 0.0247], ["Si", 0.985, 0.1056, 0.7251], ["O", 0.4181, 0.2667, 0.6603], ["O", 0.9551, 0.7104, 0.426], ["O", 0.2271, 0.2833, 0.0524], ["O", 0.6908, 0.9612, 0.8324], ["O", 0.0553, 0.0747, 0.836], ["Si", 0.0909, 0.908, 0.0968], ["Si", 0.6248, 0.9022, 0.1038], ["Si", 0.0137, 0.9972, 0.486], ["O", 0.5503, 0.9253, 0.2107], ["Si", 0.3322, 0.594, 0.026], ["O", 0.9069, 0.5009, 0.3716], ["O", 0.4922, 0.5846, 0.8162], ["O", 0.7455, 0.3836, 0.2799], ["O", 0.7425, 0.7804, 0.4684], ["Si", 0.6996, 0.365, 0.7919], ["O", 0.1041, 0.7793, 0.0513], ["Si", 0.3893, 0.8051, 0.4668], ["Si", 0.8835, 0.7338, 0.9023], ["Si", 0.2293, 0.2639, 0.9185], ["O", 0.6853, 0.6671, 0.6401], ["O", 0.1039, 0.5986, 0.306], ["O", 0.112, 0.9088, 0.4566], ["O", 0.6341, 0.5823, 0.9784], ["O", 0.7669, 0.3674, 0.4963], ["Si", 0.1963, 0.9122, 0.348], ["Mg", 0.7907, 0.9878, 0.3212], ["O", 0.6557, 0.0232, 0.3842], ["Si", 0.0952, 0.6559, 0.9961], ["O", 0.9869, 0.2414, 0.7017], ["Si", 0.0395, 0.5782, 0.6436], ["O", 0.8964, 0.932, 0.4591], ["O", 0.3502, 0.2011, 0.4637], ["O", 0.7864, 0.3017, 0.8767], ["O", 0.5541, 0.9486, 0.9954], ["Si", 0.8108, 0.9357, 0.777], ["O", 0.0752, 0.2062, 0.2066], ["O", 0.4823, 0.8852, 0.4095], ["O", 0.6426, 0.7666, 0.0993], ["Si", 0.3233, 0.3476, 0.7114], ["Si", 0.4571, 0.1988, 0.5486], ["O", 0.8406, 0.1536, 0.0254], ["O", 0.8812, 0.0996, 0.2335], ["Mg", 0.2427, 0.5847, 0.7671], ["O", 0.2535, 0.0341, 0.349], ["O", 0.9639, 0.9611, 0.0841], ["O", 0.1986, 0.3026, 0.672], ["O", 0.2761, 0.5866, 0.1499], ["Si", 0.6972, 0.7967, 0.5946], ["Si", 0.7585, 0.4207, 0.1514], ["Si", 0.7117, 0.6554, 0.0645], ["Mg", 0.4629, 0.5651, 0.6081], ["Si", 0.0074, 0.5873, 0.4023], ["Si", 0.7978, 0.2831, 0.01], ["O", 0.3981, 0.7058, 0.9834], ["O", 0.5822, 0.866, 0.6137], ["O", 0.3226, 0.3385, 0.8505], ["O", 0.7945, 0.6772, 0.8209], ["Si", 0.5405, 0.9832, 0.334], ["O", 0.5862, 0.3943, 0.8648], ["O", 0.4176, 0.6834, 0.5084], ["Si", 0.1895, 0.2795, 0.1823], ["O", 0.2153, 0.6007, 0.9412], ["O", 0.6744, 0.2918, 0.6822], ["O", 0.7589, 0.4788, 0.7478], ["O", 0.8908, 0.8656, 0.866], ["O", 0.4595, 0.091, 0.31], ["Mg", 0.2334, 0.8172, 0.6909], ["O", 0.3342, 0.4791, 0.6805], ["O", 0.1635, 0.4068, 0.2217], ["O", 0.3415, 0.7195, 0.7651], ["O", 0.108, 0.3109, 0.8729], ["Si", 0.6439, 0.3512, 0.5592], ["O", 0.3619, 0.8827, 0.5886], ["O", 0.7428, 0.976, 0.1147], ["Si", 0.8602, 0.8041, 0.4025], ["O", 0.86, 0.0581, 0.7475], ["O", 0.7417, 0.5561, 0.154], ["O", 0.4245, 0.4942, 0.0028], ["O", 0.0293, 0.0403, 0.6129], ["O", 0.4747, 0.9748, 0.7737], ["O", 0.2122, 0.9248, 0.8026], ["O", 0.2914, 0.2286, 0.2536]]}, "structure_after_r2scan": {"lattice_angstrom": [[11.851, 0.085, 0.066], [0.085, 11.716, 0.012], [0.066, 0.012, 12.012]], "sites_fractional": [["O", 0.287, 0.8145, 0.3809], ["O", 0.1283, 0.6749, 0.6792], ["O", 0.5858, 0.4624, 0.5802], ["O", 0.48, 0.0694, 0.5759], ["Si", 0.4406, 0.7084, 0.8517], ["Si", 0.8619, 0.0401, 0.1054], ["Si", 0.8364, 0.3855, 0.3795], ["Si", 0.1488, 0.5358, 0.1921], ["O", 0.6836, 0.325, 0.0767], ["O", 0.0669, 0.5445, 0.5106], ["O", 0.2539, 0.1348, 0.8821], ["Si", 0.5575, 0.9284, 0.8641], ["O", 0.7927, 0.8609, 0.6715], ["O", 0.0605, 0.4681, 0.7192], ["Si", 0.0832, 0.3315, 0.7382], ["Si", 0.1739, 0.0225, 0.8801], ["Si", 0.7876, 0.6033, 0.7117], ["O", 0.0631, 0.5649, 0.0905], ["O", 0.9061, 0.613, 0.6439], ["Si", 0.4712, 0.9515, 0.6407], ["O", 0.8272, 0.8494, 0.2847], ["Si", 0.9788, 0.1749, 0.2929], ["O", 0.5459, 0.792, 0.8471], ["Si", 0.5394, 0.5022, 0.9182], ["O", 0.1433, 0.9106, 0.2277], ["O", 0.5762, 0.2537, 0.4991], ["Si", 0.3377, 0.1424, 0.3443], ["O", 0.9301, 0.2884, 0.3485], ["O", 0.8739, 0.3745, 0.086], ["O", 0.0162, 0.0982, 0.3975], ["O", 0.1666, 0.9896, 0.0135], ["O", 0.0096, 0.6789, 0.899], ["O", 0.8328, 0.7002, 0.0263], ["Si", 0.9836, 0.1056, 0.7245], ["O", 0.4207, 0.2686, 0.6587], ["O", 0.9523, 0.7143, 0.4218], ["O", 0.2253, 0.2813, 0.0487], ["O", 0.6819, 0.9694, 0.8308], ["O", 0.053, 0.0738, 0.8342], ["Si", 0.0996, 0.9097, 0.0995], ["Si", 0.6256, 0.9029, 0.0993], ["Si", 0.0109, 0.9955, 0.4873], ["O", 0.5613, 0.924, 0.2128], ["Si", 0.332, 0.5887, 0.0243], ["O", 0.9034, 0.5045, 0.3704], ["O", 0.4939, 0.5827, 0.8164], ["O", 0.7448, 0.3799, 0.2815], ["O", 0.7392, 0.7798, 0.4759], ["Si", 0.706, 0.3603, 0.7924], ["O", 0.1168, 0.7782, 0.0578], ["Si", 0.3933, 0.8056, 0.4677], ["Si", 0.883, 0.7355, 0.9061], ["Si", 0.2279, 0.2653, 0.9155], ["O", 0.6838, 0.6669, 0.6488], ["O", 0.1013, 0.5987, 0.302], ["O", 0.1076, 0.9039, 0.4535], ["O", 0.6384, 0.5754, 0.9738], ["O", 0.774, 0.3619, 0.4957], ["Si", 0.199, 0.916, 0.3513], ["Mg", 0.791, 0.0018, 0.3366], ["O", 0.6496, 0.035, 0.3866], ["Si", 0.0981, 0.6577, 0.9975], ["O", 0.9866, 0.2433, 0.7009], ["Si", 0.0396, 0.5809, 0.6382], ["O", 0.8909, 0.9336, 0.4673], ["O", 0.3588, 0.2135, 0.4572], ["O", 0.7922, 0.2996, 0.8794], ["O", 0.5478, 0.9518, 0.9966], ["Si", 0.8045, 0.9399, 0.7805], ["O", 0.0764, 0.1954, 0.2011], ["O", 0.488, 0.8832, 0.4099], ["O", 0.6387, 0.765, 0.0895], ["Si", 0.3232, 0.3484, 0.7108], ["Si", 0.4602, 0.2023, 0.5465], ["O", 0.8506, 0.1513, 0.0259], ["O", 0.8773, 0.1001, 0.2322], ["Mg", 0.2384, 0.5855, 0.7667], ["O", 0.2492, 0.0416, 0.3669], ["O", 0.969, 0.9556, 0.0915], ["O", 0.2001, 0.3, 0.6727], ["O", 0.2741, 0.5797, 0.1468], ["Si", 0.6954, 0.797, 0.6015], ["Si", 0.7557, 0.4164, 0.1534], ["Si", 0.7097, 0.6507, 0.0617], ["Mg", 0.4658, 0.5633, 0.6103], ["Si", 0.0054, 0.5892, 0.3991], ["Si", 0.802, 0.2808, 0.0114], ["O", 0.3958, 0.7032, 0.9826], ["O", 0.5792, 0.8676, 0.6184], ["O", 0.3214, 0.341, 0.8484], ["O", 0.8001, 0.6751, 0.8235], ["Si", 0.5418, 0.9833, 0.3331], ["O", 0.5892, 0.3878, 0.862], ["O", 0.4219, 0.6822, 0.5098], ["Si", 0.187, 0.2749, 0.1774], ["O", 0.2158, 0.5965, 0.9404], ["O", 0.6855, 0.2857, 0.6832], ["O", 0.7654, 0.4756, 0.7494], ["O", 0.8808, 0.8704, 0.873], ["O", 0.4526, 0.085, 0.3027], ["Mg", 0.2318, 0.8166, 0.6888], ["O", 0.333, 0.4811, 0.6788], ["O", 0.1543, 0.4021, 0.2184], ["O", 0.3401, 0.7185, 0.7657], ["O", 0.1062, 0.3144, 0.8708], ["Si", 0.6526, 0.3474, 0.5628], ["O", 0.3607, 0.8832, 0.5881], ["O", 0.7452, 0.9723, 0.0994], ["Si", 0.8533, 0.8077, 0.4058], ["O", 0.8576, 0.0608, 0.7471], ["O", 0.7325, 0.553, 0.1554], ["O", 0.4272, 0.4889, 0.0012], ["O", 0.0291, 0.0399, 0.6121], ["O", 0.4667, 0.9792, 0.7747], ["O", 0.2116, 0.9218, 0.8029], ["O", 0.2892, 0.2275, 0.2504]]}, "run_times": ["r²SCAN and HSE06 on the channel in our DFT code, 2 runs (3 to 12 atoms): 8 to 30 s each on 16 vCPUs (AMD EPYC, Intel Xeon).", "melt, quench and vibrations of the glass with PET-MAD, 6 runs (116 atoms): 1,085 to 1,237 s each on 4 vCPUs (Intel Xeon).", "r²SCAN relaxation of the glass in our DFT code, 6 runs (116 atoms): 180 to 485 s each on 16 vCPUs (AMD EPYC, Intel Xeon).", "levels of the glass in our DFT code, once with HSE06 and twice with dielectric-dependent PBE0, 6 runs (116 atoms): 208 to 313 s each on 16 vCPUs (AMD EPYC).", "melt and quench of the film with PET-MAD, 16 runs (140 atoms): 2,086 to 3,187 s each on 4 vCPUs (AMD EPYC).", "relaxation of the sheet on the film with PET-MAD and D3, 16 runs (176 atoms): 376 to 740 s each on 4 vCPUs (AMD EPYC).", "r²SCAN+rVV10 relaxation of the stack in our DFT code, 16 runs (176 atoms): 54 to 127 s each on 16 vCPUs (AMD EPYC, Intel Xeon)."]}